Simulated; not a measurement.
{"formula": "Gd3NbO7", "space_group": "Cmcm", "property": "Bader charges", "method": {"name": "r²SCAN, with Bader's analysis of the density", "program": "our DFT code", "known_error": "In our tests on over 100 crystals, our DFT code's and VASP's mean charges of an element differed by 0.01 e in the median, and by about 0.3 e at most, in perchlorates, where our DFT code's match a calculation with all the electrons."}, "notes": ["Sites are numbered by element in the order of the structure's list, and are given only where an element's atoms differ by 0.05 e or more.", "A Bader charge is not an oxidation state: in a salt it's usually smaller, and in an alloy it also counts how the atoms share the space.", "Our own script averages the atoms' charges, and gives any maximum of the density on a bond between two like atoms of a non-metal or metalloid to those atoms.", "The remaining notes are on the crystal's structure and ground state.", "A crystal with this formula and space group has been made, but this one began from another, predicted structure, and needn't have the same arrangement of atoms.", "The gap in r²SCAN is typically 20 to 30% too narrow, by our tests.", "r²SCAN can choose the wrong magnetic order, or give one to a crystal that really has none."], "caution": "The crystal's structure or ground state is in some doubt; see the notes after the results.", "values": {"mean_charges_e": {"Gd": 2.18, "Nb": 2.88, "O": -1.35}, "charges_of_unlike_sites_e": {"O1": -1.31, "O2": -1.4, "O3": -1.33}, "mean_basin_volumes_Å3": {"Gd": 14.5, "Nb": 8.7, "O": 13.7}}, "structure": {"cell": {"a": 10.696, "b": 7.357, "c": 7.545}, "sites": [["Gd", "4a", 0, 0, 0], ["Gd", "8g", 0.2278, 0.292, 0.25], ["Nb", "4b", 0, 0.5, 0], ["O", "4c", 0, 0.4233, 0.25], ["O", "8g", 0.1317, 0.0226, 0.25], ["O", "16h", 0.1281, 0.3093, 0.5361]], "relaxed_in": "r²SCAN", "starting_structure": "a calculated one from the Alexandria database"}, "ground_state": {"method": "r²SCAN", "program": "our DFT code", "energy_above_hull_meV_per_atom": 16, "magnetic_order": "ferrimagnetic", "kind_of_order_is_decided_in_this_method": false}, "notes_on_the_results": {"notes": ["The remaining notes are on the crystal's structure and ground state.", "The crystal lies 16 meV per atom above another structure of this formula, one from the Materials Project in space group C222_1.", "The magnetic order is undecided, since the lowest states are too close to rank with confidence.", "The gap depends on the order: in r²SCAN and on the same k-points, another state, with opposed spins and no net moment, has a gap that is 0.24 eV wider."]}, "run_times": {"this_property": ["Our DFT code, r²SCAN single point with Bader charges (22 atoms, 128 k-points, spin-polarised): 55 s on 16 vCPUs (AMD EPYC)."]}}